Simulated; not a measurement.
{"formula": "YRuGa3", "space_group": "Pm-3m", "property": "electric field gradients and quadrupole couplings", "method": {"name": "r²SCAN", "program": "dft", "known_error": "In our tests on 74 crystals, 83 quadrupole couplings of various elements lay typically 10% from the measured ones, and within 25% four times in five, though small ones can be far off."}, "notes": ["The gradients are for atoms at rest. Vzz is the tensor's principal value of largest size. A coupling is the size of eQVzz/h, for the isotope's tabulated quadrupole moment Q (Stone, IAEA, INDC(NDS)-0833, 2021). A site's number counts its element's sites in the structure's order."], "caution": "Some of these results are doubtful; see the notes after them.", "structure": {"cell": {"a": 6.387}, "sites": [["Y", "3c", 0, 0.5, 0.5], ["Ru", "3d", 0.5, 0, 0], ["Ga", "1b", 0.5, 0.5, 0.5], ["Ga", "8g", 0.2091, 0.2091, 0.2091]], "relaxed_in": "r²SCAN", "starting_structure": "a calculated one from the Materials Project"}, "values": {"sites": {"Y": {"Vzz_1e21_V_per_m2": 8.57, "asymmetry": 0.0}, "Ru": {"Vzz_1e21_V_per_m2": 2.9, "asymmetry": 0.0, "isotope": "101Ru", "quadrupole_coupling_size_MHz": 32.2, "highest_NQR_line_MHz": 9.67}, "Ga1": {"Vzz_1e21_V_per_m2": 0.0}, "Ga2": {"Vzz_1e21_V_per_m2": 11.0, "asymmetry": 0.0, "Vzz_axis": "along ⟨111⟩", "isotope": "69Ga", "quadrupole_coupling_size_MHz": 45.3, "highest_NQR_line_MHz": 22.6}}}, "ground_state": {"method": "r²SCAN", "program": "dft", "energy_above_hull_meV_per_atom": 12, "magnetic_order": "none"}, "notes_on_the_results": {"notes": ["By Löwdin's projections, Ga2's p orbital along the axis of Vzz holds 0.60 electrons, and the two across it 0.78 each on average. These counts move charge from anions to cations, so they compare only between sites with like neighbours, and to about 0.03 electron. In our tests an imbalance of under 0.2 electron followed the gradient poorly.", "At Y and Ru, a coarser mesh of k-points may change the gradient by up to a quarter, or by 0.04 × 10²¹ V/m² where it is small."]}, "run_times": {"this_property": ["r²SCAN single point with electric field gradients, 2 runs (15 atoms): 11 s (500 k-points) and 17 s (686 k-points) on 4 vCPUs (AMD EPYC).", "r²SCAN single point (15 atoms, 500 k-points): 21 s on 4 vCPUs (AMD EPYC).", "Together these used 3.3 vCPU-minutes."]}}